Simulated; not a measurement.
{"formula": "SrZnPF", "space_group": "P4/nmm", "property": "infrared spectrum", "method": {"name": "r²SCAN, from the harmonic vibrations at Γ and the Born charges", "program": "dft", "known_error": "In our tests of r²SCAN on 200 measured infrared and Raman lines of 41 crystals, half of the frequencies were within 1.6% and nine in ten within 7%, soft ones worst, but no intensity was compared with a measurement."}, "notes": ["By symmetry, the optical modes are 2A1g + 2B1g + 4Eg, seen in Raman spectra alone; and 3A2u + 3Eu, seen in infrared spectra alone.", "The lines are at their harmonic, transverse frequencies. Stability away from Γ wasn't calculated. Only some are described one by one, mostly the strongest. Intensities are areas, averaged over directions and for a mole of the formula as it's written. A relative one has the largest as 100. Brackets give the direction of the field that is absorbed. Only the main shares of the kinetic energy are given. A line with no motion named may still stretch bonds.", "The remaining notes are on the crystal's structure and ground state.", "The gap in r²SCAN is typically 20 to 30% too narrow, by our tests."], "values": {"infrared_active_lines": 6, "strongest_line_cm-1": 206, "its_intensity_km_per_mol": 939, "total_intensity_km_per_mol": 1648, "highest_polar_longitudinal_frequency_cm-1": 387, "lines": [{"frequency_cm-1": 76, "symmetry": "Eu (⊥ c)", "relative_intensity": 0, "raman_active": false, "kinetic_energy": "Zn 48%, Sr 38%"}, {"frequency_cm-1": 112, "symmetry": "A2u (∥ c)", "relative_intensity": 6, "raman_active": false, "kinetic_energy": "Sr 47%, Zn 33%, P 18%"}, {"frequency_cm-1": 206, "symmetry": "Eu (⊥ c)", "relative_intensity": 100, "raman_active": false, "kinetic_energy": "P 78%, Zn 20%", "motion": "stretches Zn–P"}, {"frequency_cm-1": 236, "symmetry": "Eu (⊥ c)", "relative_intensity": 23, "raman_active": false, "kinetic_energy": "F 83%, Sr 16%", "motion": "stretches Sr–F"}, {"frequency_cm-1": 250, "symmetry": "A2u (∥ c)", "relative_intensity": 40, "raman_active": false, "kinetic_energy": "F 49%, P 25%, Zn 21%", "motion": "stretches Sr–F and Zn–P"}, {"frequency_cm-1": 337, "symmetry": "A2u (∥ c)", "relative_intensity": 6, "raman_active": false, "kinetic_energy": "P 42%, F 40%", "motion": "stretches Zn–P and Sr–F"}], "all_absorbing_lines_cm-1": [76, 112, 206, 236, 250, 337], "their_relative_intensities": [1, 6, 100, 23, 40, 6]}, "structure": {"origin_choice": 2, "cell": {"a": 4.014, "c": 9.014}, "sites": [["Sr", "2c", 0.25, 0.25, 0.3411], ["Zn", "2a", 0.75, 0.25, 0], ["P", "2c", 0.25, 0.25, 0.8394], ["F", "2b", 0.75, 0.25, 0.5]], "relaxed_in": "r²SCAN", "starting_structure": "a measured one from the Crystallography Open Database"}, "ground_state": {"method": "r²SCAN", "program": "dft", "energy_above_hull_meV_per_atom": 0, "magnetic_order": "none"}, "notes_on_the_results": {"notes": ["The Born charges, as means over directions and each element's atoms, are 2.85 for Sr, 1.55 for Zn, −2.70 for P and −1.70 for F."]}, "run_times": {"this_property": ["r²SCAN DFPT Γ-point phonons, permittivity and Born charges with their ground state (8 atoms, 144 k-points, 768-point k-mesh for the field's response in a reduced basis): 94 s on 16 vCPUs (AMD EPYC)."]}}